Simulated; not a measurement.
{"formula": "CsLiGa2H8", "space_group": "R-3", "property": "electric field gradients and quadrupole couplings", "method": {"name": "r²SCAN", "program": "dft", "known_error": "In our tests on 74 crystals, 83 quadrupole couplings of various elements lay typically 10% from the measured ones, and within 25% four times in five, though small ones can be far off."}, "notes": ["The gradients are for atoms at rest. Vzz is the tensor's principal value of largest size. A coupling is the size of eQVzz/h, for the isotope's tabulated quadrupole moment Q (Stone, IAEA, INDC(NDS)-0833, 2021). A site's number counts its element's sites in the structure's order.", "Our tests had no ²H.", "The remaining notes are on the crystal's structure and ground state.", "The gap in r²SCAN is typically 20 to 30% too narrow, by our tests."], "structure": {"cell": {"a": 5.138, "c": 23.99}, "sites": [["Cs", "3a", 0, 0, 0], ["Li", "3b", 0, 0, 0.5], ["Ga", "6c", 0, 0, 0.2351], ["H", "6c", 0, 0, 0.3017], ["H", "18f", 0.0164, 0.4004, 0.8828]], "relaxed_in": "r²SCAN", "starting_structure": "a calculated one from the Alexandria database"}, "values": {"sites": {"Cs": {"Vzz_1e21_V_per_m2": 4.69, "asymmetry": 0.0, "isotope": "133Cs", "quadrupole_coupling_size_MHz": 0.389, "highest_NQR_line_MHz": 0.083}, "Li": {"Vzz_1e21_V_per_m2": 0.01, "asymmetry": 0.0, "isotope": "7Li", "quadrupole_coupling_size_MHz": 0.0099, "highest_NQR_line_MHz": 0.0049}, "Ga": {"Vzz_1e21_V_per_m2": 1.25, "asymmetry": 0.0, "Vzz_axis": "along c (towards a neighbouring H)", "isotope": "69Ga", "quadrupole_coupling_size_MHz": 5.18, "highest_NQR_line_MHz": 2.59}, "H1": {"Vzz_1e21_V_per_m2": 0.92, "asymmetry": 0.0, "isotope": "2H", "quadrupole_coupling_size_MHz": 0.064, "highest_NQR_line_MHz": 0.048}, "H2": {"Vzz_1e21_V_per_m2": 1.11, "asymmetry": 0.1, "isotope": "2H", "quadrupole_coupling_size_MHz": 0.077, "highest_NQR_line_MHz": 0.059}}}, "ground_state": {"method": "r²SCAN", "program": "dft", "energy_above_hull_meV_per_atom": 12, "magnetic_order": "none"}, "notes_on_the_results": {"notes": ["By Löwdin's projections, Ga's p orbital along the axis of Vzz holds 0.66 electrons, and the two across it 0.70 each on average. These counts move charge from anions to cations, so they compare only between sites with like neighbours, and to about 0.03 electron. In our tests an imbalance of under 0.2 electron followed the gradient poorly."]}, "run_times": {"this_property": ["r²SCAN single point with electric field gradients (12 atoms, 242 k-points): 11 s on 4 vCPUs (Intel Xeon).", "r²SCAN single point (12 atoms, 242 k-points): 17 s on 4 vCPUs (Intel Xeon).", "Together these used 1.9 vCPU-minutes."]}}